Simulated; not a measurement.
{"formula": "MgVP2O7", "space_group": "C2", "property": "refractive index and optical absorption", "method": {"name": "r²SCAN+U by independent particles, moved to HSE06's gap, without excitons, local fields, phonons or spin–orbit coupling", "program": "dft", "known_error": "We have no test on magnets, and in our tests on 54 other crystals with direct gaps over 1.2 eV, it missed the refractive index measured below the gap by 3% on average."}, "notes": ["In a magnet one shift for all transitions is crude, and those within an ion's own shell, which colour many such crystals, are missing.", "The onsets share the error of HSE06's gap. In our tests on seven magnetic oxides of Ti or V, HSE06's gap was 0.9 to 2.2 eV wider than the measured one.", "The remaining notes are on the crystal's structure and ground state.", "In our tests on oxides, the gap in r²SCAN with a U missed measured ones by 0.5 eV on average, and was about as often too wide as too narrow.", "r²SCAN+U can choose the wrong magnetic order, or give one to a crystal that really has none."], "caution": "Some of these results are doubtful; see the notes after them.", "structure": {"cell": {"a": 6.501, "b": 8.413, "c": 4.5, "beta": 102.06}, "sites": [["Mg", "2a", 0, 0, 0], ["V", "2a", 0, 0.3747, 0], ["P", "4c", 0.2202, 0.6866, 0.4085], ["O", "2b", 0, 0.6782, 0.5], ["O", "4c", 0.1249, 0.1854, 0.2869], ["O", "4c", 0.223, 0.8391, 0.2255], ["O", "4c", 0.2371, 0.5378, 0.2231]], "relaxed_in": "r²SCAN+U (U = 1 eV on V)", "starting_structure": "a calculated one from the Open Quantum Materials Database"}, "values": {"refractive_index_at_long_wavelengths": 1.68, "electronic_permittivity": 2.81, "refractive_index_at_589_nm": 1.69, "refractive_index_at_589_nm_by_polarisation": {"at 35° from a": 1.68, "at 47° from c": 1.69, "along b": 1.7}, "birefringence_at_long_wavelengths": 0.012, "birefringence_at_589_nm": 0.012, "abbe_number": 68, "onset_of_direct_absorption_at_1_per_μm_eV": 4.58, "onset_above_band_gap_eV": 0.36, "onset_of_direct_absorption_at_10_per_μm_eV": 7.99, "direct_absorption_at_589_nm_per_μm": 0, "efficiency_of_an_ideal_solar_cell_0.5_μm_thick_by_direct_absorption_percent": 0.0}, "ground_state": {"method": "r²SCAN+U", "program": "dft", "energy_above_hull_meV_per_atom": 19, "magnetic_order": "antiferromagnetic"}, "notes_on_the_results": {"notes": ["Every transition is moved up by 0.95 eV, which makes the least direct gap 4.24 eV, as in HSE06. That is also its band gap, to within 0.02 eV.", "The transition across r²SCAN+U's least direct gap is forbidden or nearly so: its Kane energy 2|p|²/m is under 0.01 eV. No transition at that point up to 3.0 eV higher has a mean Kane energy of 1 eV.", "Direct absorption that is under 1 per μm, but can still matter in a thick piece, begins at the least direct gap of 4.24 eV.", "Some polarisation reaches 1 per μm at 4.57 eV, but from 5.24 to 5.55 eV none does, and only at 5.76 eV do they all. The first polarisation lies along b and the last along b, 0° apart. In between, the strongest absorption falls back to 0.34 per μm, at 5.35 eV.", "Up to 11 eV, the mean ε₂, smoothed by 0.1 eV, has peaks of 0.15 at 5.0 eV and 2.4 at 9.3 eV.", "A weaker band lies below the main absorption, and the onset at 1 per μm may be either's.", "The remaining notes are on the crystal's structure and ground state.", "Another structure of this formula, one from the Materials Project in space group P2_1/c, lies 10 meV per atom below the crystal."]}, "run_times": {"this_property": ["HSE06 single point with band energies (22 atoms, 3×3×3 k-mesh, bands at 6 k-points, spin-polarised): 54 s on 16 vCPUs (AMD EPYC).", "r²SCAN+U single point with independent-particle optics (22 atoms, 180 k-points, 90-point k-mesh for the optics, 142 bands, k·p interpolation between the k-points, spin-polarised): 69 s on 16 vCPUs (AMD EPYC).", "r²SCAN+U single point with independent-particle optics (22 atoms, 180 k-points, 1 k-point for the optics, 43 empty bands, spin-polarised): 48 s on 16 vCPUs (AMD EPYC).", "Together these used 46 vCPU-minutes."]}}